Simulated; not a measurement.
{"material": "amorphous AlN", "defect": "N vacancy", "method": "These results are calculated by density functional theory, in the hybrid HSE06 unless a key names another functional. The film is modelled by 6 periodic cells, with no surface, which were chosen from 12 for a low energy and a wide gap. First the learned potential PET-MAD-S 1.6 quenched them from the melt at about 100 K/ps, with springs to keep hot anions from pairing. r²SCAN then aged each by keeping whichever of over 100 local disturbances lowered it, and r²SCAN+rVV10 relaxed it to zero stress. Plain r²SCAN then relaxed its atoms once more. Each site is a random N atom of a cell. The film only relaxes about the defect, and isn't melted or annealed with it. The search can move the defect by a bond or more, and to another place at each charge. Our plane-wave PAW DFT code relaxed each charge at fixed volume and spin, first in r²SCAN (500 eV) from distorted starts and from the neighbouring charges' structures, and then in HSE06 (450 eV) from the best of those, at the k-point (¼, ¼, ¼), with Γ too for the band edges. Spin–orbit coupling and zero-point motion are left out. Charged cells have Kumagai and Oba's correction, and vertical levels that of Gake et al., both in our own code, with the film's dielectric constants from perturbation theory in r²SCAN, at Γ in one to three of its cells.", "known_error": "In our tests, mostly on vacancies, H and main-group guests in oxides and nitrides, a site's thermodynamic level in HSE06 moved by 0.05 eV in VASP at the same structures (root mean square), by 0.2 in a cell four times as large, and by 0.2 with 60% more starts, which moved a mean of six sites by 0.1. Most hardly moved, and a few by 1 eV or more. Those starts moved HSE06's vertical levels by 0.4 eV, and formation energies in both HSE06 and r²SCAN by 0.2, apart from two sites in Si₃N₄. Where we compared them, HSE06's gaps of such cells lay from about 1.5 eV under measured ones (SiO₂ and AlN) to about 1 over (Nb₂O₅), so whether a level near an edge is in a real film's gap isn't settled.", "check_against_measurements": "We found no measured level of an identified defect in an amorphous nitride. In HSE06, eleven vertical levels in amorphous oxides were 0.9 eV from measured absorption, photoemission and detrapping energies (root mean square), which misses our bar of 0.6, though an absorption also has the attraction that these leave out. The error in a change was 1.2 eV, against 2.1 for predicting none. HSE06's thermodynamic levels in two silicate glasses failed against redox potentials in melts: under 80% of pairs were in order, and changes were worse than predicting none. A melt compensates each charge and these cells don't, and the errors follow the defect's charge, by about 1 eV for each unit.", "definitions": "A level is the Fermi level at which two relaxed charges are equal in energy, whatever barrier lies between them. A vertical level keeps the atoms of its first charge, and has no attraction between electron and hole. Each method's edges are its own highest filled and lowest empty levels of the same cell with nothing added. They can be tail states, and they and the film's own traps can lie on the miscoordinated atoms that a fast quench leaves. U is the level at which a charge gains an electron less that at which it loses one. It is given only at sites where every carrier is on or beside the defect, so its mean needn't be the difference of the mean levels. A carrier counts as spread if under about half of it lies in a sphere of 15 atoms' volume. So small a cell can't hold a shallow, hydrogen-like state. A state with no unpaired electron is spin-restricted. Each method has its own state of each charge, which is the lowest that it found, except that one with a spread carrier has to be 0.7 eV lower to count, and one with a carrier trapped elsewhere 0.5 eV. Charges that weren't tried can be lower, as the film itself can trap further carriers. A bond is any contact within 0.45 Å of the covalent radii's sum that no third atom bridges at over 80°. Formation energies have the Fermi level at the method's own valence edge, and exchange atoms with N₂ molecules. They leave out what the glass itself gained, where undoing the defect shows a gain. That as first relaxed is of the vacancy where it was made, with no search.", "charges_tried": ["+3", "+2", "+1", "0", "−1"], "sites": 6, "levels": [{"charges": "+3/+2", "above_valence_edge_in_hse06_ev": {"mean": 1.23, "standard_deviation": 0.57, "sites": 6}, "below_conduction_edge_in_hse06_ev": {"mean": 2.29, "standard_deviation": 0.58, "sites": 6}, "above_valence_edge_by_site_in_hse06_ev": [0.91, 1.93, 0.34, 1.35, 1.15, 1.7], "above_valence_edge_in_r2scan_ev": {"mean": 0.56, "standard_deviation": 0.59, "sites": 6}}, {"charges": "+2/+1", "above_valence_edge_in_hse06_ev": {"mean": 1.02, "standard_deviation": 0.54, "sites": 6}, "below_conduction_edge_in_hse06_ev": {"mean": 2.49, "standard_deviation": 0.55, "sites": 6}, "above_valence_edge_by_site_in_hse06_ev": [0.88, 2.07, 0.53, 1.01, 0.79, 0.86], "above_valence_edge_in_r2scan_ev": {"mean": 0.5, "standard_deviation": 0.55, "sites": 6}}, {"charges": "+1/0", "above_valence_edge_in_hse06_ev": {"mean": 2.9, "standard_deviation": 0.37, "sites": 6}, "below_conduction_edge_in_hse06_ev": {"mean": 0.62, "standard_deviation": 0.46, "sites": 6}, "above_valence_edge_by_site_in_hse06_ev": [2.56, 2.81, 3.53, 2.76, 3.13, 2.61], "above_valence_edge_where_all_carriers_are_on_or_beside_the_defect_in_hse06_ev": {"mean": 2.92, "standard_deviation": 0.41, "sites": 5}, "above_valence_edge_in_r2scan_ev": {"mean": 2.25, "standard_deviation": 0.37, "sites": 6}, "notes_on_hse06": ["At 1 of the 6 sites a carrier lies mainly on the film's atoms beyond the defect's first neighbours at charge 0, in a trap that the film has anyway or that the defect made, or the defect has moved.", "At 1 of the 6 sites it lies above the conduction edge, so charge 0 is at best metastable."]}, {"charges": "0/−1", "above_valence_edge_in_hse06_ev": {"mean": 2.68, "standard_deviation": 0.25, "sites": 6}, "below_conduction_edge_in_hse06_ev": {"mean": 0.83, "standard_deviation": 0.29, "sites": 6}, "above_valence_edge_by_site_in_hse06_ev": [2.61, 2.43, 2.4, 2.77, 3.0, 2.89], "above_valence_edge_where_all_carriers_are_on_or_beside_the_defect_in_hse06_ev": {"mean": 2.89, "standard_deviation": 0.12, "sites": 3}, "above_valence_edge_in_r2scan_ev": {"mean": 2.16, "standard_deviation": 0.24, "sites": 6}, "notes_on_hse06": ["At 2 of the 6 sites a carrier lies mainly on the film's atoms beyond the defect's first neighbours at charge −1, in a trap that the film has anyway or that the defect made, or the defect has moved.", "At 1 of the 6 sites a carrier lies mainly on the film's atoms beyond the defect's first neighbours at charge 0 and −1, in a trap that the film has anyway or that the defect made, or the defect has moved."]}, {"charges": "+3/+1", "above_valence_edge_in_hse06_ev": {"mean": 1.13, "standard_deviation": 0.52, "sites": 6}, "below_conduction_edge_in_hse06_ev": {"mean": 2.39, "standard_deviation": 0.53, "sites": 6}, "above_valence_edge_by_site_in_hse06_ev": [0.9, 2.0, 0.43, 1.18, 0.97, 1.28], "above_valence_edge_in_r2scan_ev": {"mean": 0.53, "standard_deviation": 0.54, "sites": 6}}, {"charges": "+1/−1", "above_valence_edge_in_hse06_ev": {"mean": 2.79, "standard_deviation": 0.19, "sites": 6}, "below_conduction_edge_in_hse06_ev": {"mean": 0.72, "standard_deviation": 0.3, "sites": 6}, "above_valence_edge_by_site_in_hse06_ev": [2.59, 2.62, 2.97, 2.77, 3.06, 2.75], "above_valence_edge_where_all_carriers_are_on_or_beside_the_defect_in_hse06_ev": {"mean": 2.86, "standard_deviation": 0.18, "sites": 3}, "above_valence_edge_in_r2scan_ev": {"mean": 2.2, "standard_deviation": 0.2, "sites": 6}, "notes_on_hse06": ["At 3 of the 6 sites a carrier lies mainly on the film's atoms beyond the defect's first neighbours at charge −1, in a trap that the film has anyway or that the defect made, or the defect has moved."]}], "vertical_levels": [{"from_charge": "+3", "to_charge": "+2", "above_valence_edge_in_hse06_ev": {"mean": 2.46, "standard_deviation": 0.54, "sites": 4}, "below_conduction_edge_in_hse06_ev": {"mean": 1.1, "standard_deviation": 0.53, "sites": 4}, "above_valence_edge_by_site_in_hse06_ev": [2.21, 2.94, 1.82, 2.86, null, null], "notes_on_hse06": ["At 2 of the 6 sites there is no value, as a carrier lay away from the defect, the orbital nearest the gap wasn't the defect's, the changed state wasn't found on it, or a calculation failed. The mean leaves such sites out."]}, {"from_charge": "+2", "to_charge": "+3", "above_valence_edge_in_hse06_ev": {"mean": -0.2, "standard_deviation": 0.47, "sites": 6}, "below_conduction_edge_in_hse06_ev": {"mean": 3.72, "standard_deviation": 0.49, "sites": 6}, "above_valence_edge_by_site_in_hse06_ev": [-0.4, 0.38, -0.85, -0.34, -0.32, 0.32], "notes_on_hse06": ["At 4 of the 6 sites it lies within the valence band."]}, {"from_charge": "+2", "to_charge": "+1", "above_valence_edge_in_hse06_ev": {"mean": 2.33, "standard_deviation": 0.51, "sites": 6}, "below_conduction_edge_in_hse06_ev": {"mean": 1.18, "standard_deviation": 0.56, "sites": 6}, "above_valence_edge_by_site_in_hse06_ev": [1.94, 2.96, 1.63, 2.17, 2.56, 2.74]}, {"from_charge": "+1", "to_charge": "+2", "above_valence_edge_in_hse06_ev": {"mean": -0.14, "standard_deviation": 0.5, "sites": 6}, "below_conduction_edge_in_hse06_ev": {"mean": 3.66, "standard_deviation": 0.51, "sites": 6}, "above_valence_edge_by_site_in_hse06_ev": [-0.12, 0.86, -0.39, -0.41, -0.4, -0.38], "notes_on_hse06": ["At 5 of the 6 sites it lies within the valence band."]}, {"from_charge": "+1", "to_charge": "0", "above_valence_edge_in_hse06_ev": {"mean": 3.58, "standard_deviation": 0.23, "sites": 3}, "below_conduction_edge_in_hse06_ev": {"mean": 0.02, "standard_deviation": 0.3, "sites": 3}, "above_valence_edge_by_site_in_hse06_ev": [3.36, null, null, 3.83, null, 3.54], "notes_on_hse06": ["At 3 of the 6 sites there is no value, as a carrier lay away from the defect, the orbital nearest the gap wasn't the defect's, the changed state wasn't found on it, or a calculation failed. The mean leaves such sites out.", "At 2 of the 6 sites it lies within the conduction band."]}, {"from_charge": "0", "to_charge": "+1", "above_valence_edge_in_hse06_ev": {"mean": 1.96, "standard_deviation": 0.44, "sites": 5}, "below_conduction_edge_in_hse06_ev": {"mean": 1.56, "standard_deviation": 0.53, "sites": 5}, "above_valence_edge_by_site_in_hse06_ev": [1.75, null, 2.7, 1.66, 2.03, 1.68], "notes_on_hse06": ["At 1 of the 6 sites there is no value, as a carrier lay away from the defect, the orbital nearest the gap wasn't the defect's, the changed state wasn't found on it, or a calculation failed. The mean leaves such sites out."]}, {"from_charge": "0", "to_charge": "−1", "above_valence_edge_in_hse06_ev": {"mean": 3.87, "standard_deviation": 0.02, "sites": 3}, "below_conduction_edge_in_hse06_ev": {"mean": -0.27, "standard_deviation": 0.14, "sites": 3}, "above_valence_edge_by_site_in_hse06_ev": [3.85, null, null, 3.88, null, 3.87], "notes_on_hse06": ["At 3 of the 6 sites it lies within the conduction band.", "At 3 of the 6 sites there is no value, as a carrier lay away from the defect, the orbital nearest the gap wasn't the defect's, the changed state wasn't found on it, or a calculation failed. The mean leaves such sites out."]}, {"from_charge": "−1", "to_charge": "0", "above_valence_edge_in_hse06_ev": {"mean": 1.87, "standard_deviation": 0.08, "sites": 3}, "below_conduction_edge_in_hse06_ev": {"mean": 1.61, "standard_deviation": 0.18, "sites": 3}, "above_valence_edge_by_site_in_hse06_ev": [null, null, null, 1.78, 1.92, 1.92], "notes_on_hse06": ["At 3 of the 6 sites there is no value, as a carrier lay away from the defect, the orbital nearest the gap wasn't the defect's, the changed state wasn't found on it, or a calculation failed. The mean leaves such sites out."]}], "u_by_charge_in_hse06_ev": {"+2": {"mean": -0.21, "standard_deviation": 0.39, "sites": 6}, "+1": {"mean": 2.11, "standard_deviation": 0.57, "sites": 5}, "0": {"mean": 0.05, "standard_deviation": 0.21, "sites": 3}}, "neutral_formation_energy_as_first_relaxed_in_hse06_ev": {"mean": 4.59, "standard_deviation": 0.5, "sites": 6}, "neutral_formation_energy_as_first_relaxed_in_r2scan_ev": {"mean": 4.82, "standard_deviation": 0.5, "sites": 6}, "states_in_hse06": [{"charge": "+3", "sites_where_it_is_the_lowest_of_the_charges_tried_somewhere_in_the_gap": 6, "sites_by_unpaired_electrons": {"0": 6}, "formation_energy_in_hse06_ev": {"mean": -1.07, "standard_deviation": 1.48, "sites": 6}, "formation_energy_in_r2scan_ev": {"mean": 0.99, "standard_deviation": 1.54, "sites": 6}}, {"charge": "+2", "sites_by_where_its_carriers_lie": {"on or beside the defect": 6}, "sites_where_it_is_the_lowest_of_the_charges_tried_somewhere_in_the_gap": 2, "sites_by_unpaired_electrons": {"1": 6}, "sites_by_element_with_most_spin": {"Al": 6}, "formation_energy_in_hse06_ev": {"mean": 0.16, "standard_deviation": 1.12, "sites": 6}, "formation_energy_in_r2scan_ev": {"mean": 1.56, "standard_deviation": 1.14, "sites": 6}}, {"charge": "+1", "sites_by_where_its_carriers_lie": {"on or beside the defect": 6}, "sites_where_it_is_the_lowest_of_the_charges_tried_somewhere_in_the_gap": 6, "sites_by_unpaired_electrons": {"0": 6}, "formation_energy_in_hse06_ev": {"mean": 1.19, "standard_deviation": 0.71, "sites": 6}, "formation_energy_in_r2scan_ev": {"mean": 2.06, "standard_deviation": 0.7, "sites": 6}}, {"charge": "0", "sites_by_where_its_carriers_lie": {"on or beside the defect": 5, "some trapped elsewhere in the film": 1}, "sites_where_it_is_the_lowest_of_the_charges_tried_somewhere_in_the_gap": 3, "sites_by_unpaired_electrons": {"1": 6}, "sites_by_element_with_most_spin": {"Al": 6}, "formation_energy_in_hse06_ev": {"mean": 4.09, "standard_deviation": 0.62, "sites": 6}, "formation_energy_in_r2scan_ev": {"mean": 4.3, "standard_deviation": 0.66, "sites": 6}}, {"charge": "−1", "sites_by_where_its_carriers_lie": {"some trapped elsewhere in the film": 3, "on or beside the defect": 3}, "sites_where_it_is_the_lowest_of_the_charges_tried_somewhere_in_the_gap": 6, "sites_by_unpaired_electrons": {"0": 6}, "formation_energy_in_hse06_ev": {"mean": 6.77, "standard_deviation": 0.74, "sites": 6}, "formation_energy_in_r2scan_ev": {"mean": 6.47, "standard_deviation": 0.77, "sites": 6}}], "film": {"cells": 6, "atoms_in_a_cell": {"Al": 54, "N": 54}, "atoms_of_all_its_cells_by_number_of_bonds_in_r2scan": {"Al": {"3": 6, "4": 301, "5": 17}, "N": {"3": 14, "4": 291, "5": 19}}, "density_in_r2scan_rvv10_g_per_cm3": 3.12, "static_dielectric_constant_in_r2scan": 9.81, "electronic_dielectric_constant_in_r2scan": 4.37, "gap_in_hse06_ev": 3.52, "gap_in_r2scan_ev": 2.77, "cells_found_to_trap_one_hole_stably_with_nothing_added_in_hse06": "6 of 6", "level_of_that_hole_above_valence_edge_in_hse06_ev": {"mean": 0.6, "standard_deviation": 0.09, "sites": 6}, "cells_found_to_trap_one_electron_stably_with_nothing_added_in_hse06": "5 of 6", "level_of_that_electron_above_valence_edge_in_hse06_ev": {"mean": 3.32, "standard_deviation": 0.23, "sites": 6}}, "run_times": ["a batch of r²SCAN relaxations in our DFT code, 179 runs (107 to 108 atoms): 9 to 714 s each on 16 vCPUs (AMD EPYC, Intel Xeon).", "a batch of r²SCAN single points in our DFT code, 6 runs (108 atoms): 7 to 10 s each on 16 vCPUs (AMD EPYC).", "a batch of HSE06 relaxations in our DFT code, 43 runs (2 to 108 atoms): 13 to 722 s each on 16 vCPUs (AMD EPYC).", "a batch of HSE06 single points in our DFT code, 12 runs (107 to 108 atoms): 16 to 690 s each on 16 vCPUs (AMD EPYC)."]}